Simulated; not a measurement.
{"formula": "EuCu6P2", "space_group": "P4/mmm", "property": "electric field gradients and quadrupole couplings", "method": {"name": "r²SCAN", "program": "dft", "known_error": "In our tests on 74 crystals, none a known magnet or with a U, 83 quadrupole couplings lay typically 10% from the measured ones, but small ones can be far off, and in four salts with nearly degenerate d orbitals Fe's Mössbauer splittings were mostly 1.6 to 3 times too large."}, "notes": ["The gradients are for atoms at rest. Vzz is the tensor's principal value of largest size. A coupling is the size of eQVzz/h, for the isotope's tabulated quadrupole moment Q (Stone, IAEA, INDC(NDS)-0833, 2021). A site's number counts its element's sites in the structure's order.", "Spin–orbit coupling is left out, which can move the gradients at and beside Eu. In our tests it moved some heavy elements' by next to nothing, and Bi's in Bi₂Se₃ by over half.", "We haven't compared a gradient at Eu with measurement, so the known error doesn't cover it.", "The gradients are those of the magnetic state, whose order, uneven filling of the orbitals or slight distortion can give a site a gradient or an asymmetry that the structure's symmetry forbids. Where it makes a site's atoms differ, the largest is given. An NQR line leaves out the hyperfine field of that order, which would split it.", "The remaining notes are on the crystal's structure and ground state.", "r²SCAN puts Eu's filled 4f levels too high, which narrows the gap of a compound of divalent Eu or closes it, and its volume can be 5% too small. It also binds trivalent Eu too weakly, by about 0.6 eV for each Eu atom beyond its usual error, in our test against measurement.", "r²SCAN can choose the wrong magnetic order in a metal."], "caution": "Some of these results are doubtful; see the notes after them.", "values": {"sites": {"Eu": {"Vzz_1e21_V_per_m2": -0.26, "asymmetry": 0.0, "isotope": "151Eu", "quadrupole_coupling_size_MHz": 5.58, "highest_NQR_line_MHz": 1.67}, "Cu1": {"Vzz_1e21_V_per_m2": 0.68, "asymmetry": 0.0, "Vzz_axis": "along c", "isotope": "63Cu", "quadrupole_coupling_size_MHz": 3.59, "highest_NQR_line_MHz": 1.8}, "Cu2": {"Vzz_1e21_V_per_m2": 1.17, "asymmetry": 0.0, "Vzz_axis": "along c (towards a neighbouring P)", "isotope": "63Cu", "quadrupole_coupling_size_MHz": 6.23, "highest_NQR_line_MHz": 3.12}, "Cu3": {"Vzz_1e21_V_per_m2": -2.23, "asymmetry": 0.86, "Vzz_axis": "at right angles to c", "isotope": "63Cu", "quadrupole_coupling_size_MHz": 11.8, "highest_NQR_line_MHz": 6.61}, "P": {"Vzz_1e21_V_per_m2": 6.09, "asymmetry": 0.0}}}, "structure": {"cell": {"a": 3.918, "c": 8.48}, "sites": [["Eu", "1a", 0, 0, 0], ["Cu", "1b", 0, 0, 0.5], ["Cu", "1d", 0.5, 0.5, 0.5], ["Cu", "4i", 0, 0.5, 0.3154], ["P", "2h", 0.5, 0.5, 0.1767]], "relaxed_in": "r²SCAN", "starting_structure": "a calculated one from the Alexandria database"}, "ground_state": {"method": "r²SCAN", "program": "dft", "energy_above_hull_meV_per_atom": 28, "magnetic_order": "ferromagnetic"}, "notes_on_the_results": {"notes": ["By Löwdin's projections, Cu1's d orbitals hold 9.83 electrons, and dxy + dx²−y² − (dxz + dyz)/2 − dz² is −0.01, with z along the axis of Vzz; Cu2's d orbitals hold 9.77 electrons, and dxy + dx²−y² − (dxz + dyz)/2 − dz² is +0.02, with z along the axis of Vzz; Cu3's d orbitals hold 9.74 electrons, and dxy + dx²−y² − (dxz + dyz)/2 − dz² is +0.06, with z along the axis of Vzz. These counts move charge from anions to cations, so they compare only between sites with like neighbours, and to about 0.03 electron. A positive imbalance makes Vzz more positive, but uneven p orbitals, which aren't counted, often outweigh it.", "At Eu and P, a coarser mesh of k-points may change the gradient by up to a quarter, or by 0.04 × 10²¹ V/m² where it is small.", "Where the asymmetry is near 1, Vzz's sign and axis say little."]}, "run_times": {"this_property": ["r²SCAN single point with electric field gradients, 2 runs (9 atoms, spin-polarised): 43 s (1,440 k-points) and 76 s (3,072 k-points) on 16 vCPUs (Intel Xeon).", "r²SCAN single point (9 atoms, 648 k-points, spin-polarised): 2.6 min on 4 vCPUs (Intel Xeon).", "Together these used 42 vCPU-minutes."]}}